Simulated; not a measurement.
{"material": "C2/m Ni₃Sn₄(100) on P4₂/mnm IrO₂(110)", "family": "joints between two conductors", "design": {"substrate": "IrO2", "film": "Ni3Sn4", "fit": 1}, "method": "One abrupt interface between two stoichiometric slabs in vacuum, at 0 K, with the film strained to the substrate. Indices are on the axes of each space group's standard setting. Each crystal was relaxed beforehand in r²SCAN+rVV10 in VASP. The learned potential PET-MAD ranked its faces and endings, and with D3 chose the arrangement, and but for magnetic metals and some other magnets set the film's thinning and inner displacements and each slab's far face, which DFT holds as they are. r²SCAN+rVV10 in our DFT code (PAW, 480 eV, dipole correction) relaxed up to 6 Å on each side of the interface, and the same atoms of each slab alone, for up to three pairs of endings. The values are those of the pair with the highest work of separation less the cost of its two cuts, which is the potential's less what the bare slabs gain in DFT.", "check_against_measurements": {"summary": "The works were compared with published values for 30 pairs. The 6 pairs of solid elements, whose values rest on estimated surface energies, were 0.27 J/m² off (root mean square), but the 24 of a metal on a carbide, nitride or boride, mostly measured as liquid drops and then raised by 28% (the median by which the solid metals' calculated surface energies exceed their liquids' measured surface tensions), were 1.3 J/m² too high on average, and their differences hardly beat predicting none (1.15 against 1.26 J/m²). The work functions of 41 faces, nearly all of elements, were 0.31 eV off, and 0.11 eV too low on average. Works between other compounds, and the distance, are unchecked. About a fifth of the library was added after this comparison: most of its magnets, ordered alloys and semimetals, every crystal of over 24 atoms, and those with Pr, Nd or a noble gas.", "properties": {"work of separation": {"bar": "missed, with an error in a change of 1.18 J/m², against a bar of 0.45 and 1.44 for predicting no change", "least_change_taken_as_resolved": "1.45 J/m²"}, "contact potential": {"bar": "missed, with an error in a change of 0.41 eV, against a bar of 0.30 and 0.82 for predicting no change", "least_change_taken_as_resolved": "0.45 eV"}}}, "warnings": ["Nothing tests how far the two crystals would react in time, or whether this interface could be grown. Other faces, endings or oxygen contents can give very different values."], "substrate": {"formula": "IrO2", "space_group": "P4_2/mnm", "lattice_lengths_A": [4.47, 4.47, 3.159], "face": "(110)", "cells_in_the_ending": 1, "outer_planes_before_relaxing": "O, Ir₂O₂ at 1.2 Å, O at 2.4 Å", "on_the_relaxed_bare_face": "each element's outermost atom lies at a depth of 0.0 Å for O and 1.2 Å for Ir", "bare_work_function_eV": 6.04}, "film": {"formula": "Ni3Sn4", "space_group": "C2/m", "lattice_lengths_A": [12.135, 4.041, 5.201], "face": "(100)", "cells_in_the_ending": 1, "outer_planes_before_relaxing": "Sn, Ni at 0.5 Å, Ni at 1.3 Å, Sn at 1.8 Å", "on_the_relaxed_bare_face": "each element's outermost atom lies at a depth of 0.0 Å for Sn and 0.8 Å for Ni", "note": "The lattice lengths are the unstrained crystal's, and the bare levels the strained film's.", "bare_work_function_eV": 4.57}, "fit": "4 cells of Ni₃Sn₄(100) on 4 of IrO₂(110), with [01-1] along [001], in 79.9 Å² and 152 atoms; the film is strained by −0.9% and −4.1% in the plane and +2.4% along its normal", "values": {"work_of_separation_J_per_m2": 1.97, "shortest_distance_across_A": 1.94, "contact_potential_eV": -1.46}, "standard_errors": {"work_of_separation_J_per_m2": 0.04, "contact_potential_eV": 0.07, "shortest_distance_across_A": 0.01}, "definitions": {"work_of_separation_J_per_m2": "The energy to part the interface into two relaxed slabs, with the film still strained.", "shortest_distance_across_A": "The shortest distance between an atom of the substrate and one of the film.", "contact_potential_eV": "The film's work function less the substrate's, on the bare faces that join.", "standard_errors": "Rough allowances for tied endings, a field in a slab, charge in r²SCAN's bands or a semimetal's gap on the k-mesh. They aren't statistical, and leave out the method's own error."}, "search": ["the learned potential PET-MAD, with D3's dispersion, relaxed 30 placings of 3 pairs of endings, and has a work of separation of 1.78 J/m² for this one", "IrO₂ ends, before relaxing and in one cell of its face, in O, Ir₂O₂ at 1.2 Å, O at 2.4 Å", "Ni₃Sn₄ ends, before relaxing and in one cell of its face, in Sn, Ni at 0.5 Å, Ni at 1.3 Å, Sn at 1.8 Å"], "other_endings": ["in the same DFT with Ni₃Sn₄ ending in Ni, Sn at 0.8 Å, Sn at 2.0 Å, Ni at 2.5 Å, which ranks 0.01 J/m² behind: contact potential −1.60 eV and work of separation 2.05 J/m², with a bare work function of 4.44 eV for Ni₃Sn₄ and Ni–O nearest across (its joined cell's furthest atom, of Ni, moved 1.10 Å; less sure, for a rearranged bare slab)", "in the same DFT with Ni₃Sn₄ ending in Sn, Ni at 0.8 Å, Sn at 1.7 Å, Sn at 2.9 Å, which ranks 0.08 J/m² behind: contact potential −1.51 eV and work of separation 1.89 J/m², with a bare work function of 4.53 eV for Ni₃Sn₄ and Ni–O nearest across (its joined cell's furthest atom, of Sn, moved 0.74 Å)", "another pair of endings ties with the first, in this ranking or in the potential's alone, so its values could have come first"], "bonding": "shortest distance across 1.94 Å (Ni–O, the film's atom first); contacts within 1.17 times their covalent radii and 0.7 Å of both atoms' shortest: Ni–O 2.5 per nm² at 1.94–2.02 Å, Sn–O 5.0 per nm² at 2.10–2.28 Å, Ni–Ir 1.3 per nm² at 2.65 Å, Sn–Ir 5.0 per nm² at 2.68–2.90 Å", "structure": {"cell_A": [[-6.318, 0.0, 0.0], [-3.159, -12.643, 0.0], [0.0, 0.0, 38.4]], "symbols": "O Ir Ir O O O O Ir Ir O O O O Ir Ir O O O O Ir Ir O O O O Ir Ir O O O O Ir Ir O O O O Ir Ir O O O O Ir Ir O O O O Ir Ir O O O O Ir Ir O O O O Ir Ir O O O O Ir Ir O O O O Ir Ir O O O O Ir Ir O O O O Ir Ir O O O O Ir Ir O O O Sn Ni Sn Sn Ni Ni Sn Sn Ni Sn Sn Ni Ni Sn Sn Ni Sn Sn Ni Ni Sn Sn Ni Sn Sn Ni Ni Sn Sn Ni Sn Sn Ni Ni Sn Sn Ni Sn Sn Ni Ni Sn Sn Ni Sn Sn Ni Ni Sn Sn Ni Sn Sn Ni Ni Sn", "substrate_atoms": 96, "positions_from_the_learned_potential_A": [[-6.32, -6.3, 7.21], [-6.32, -3.14, 8.44], [-4.74, -6.3, 8.36], [-4.74, -4.35, 8.32], [-4.74, -1.94, 8.32], [-6.32, -6.31, 9.61], [-6.32, -3.18, 10.36], [-6.32, -6.32, 11.56], [-4.74, -3.16, 11.56], [-4.74, -1.22, 11.55], [-4.74, -5.11, 11.56], [-6.32, -3.16, 12.78], [-6.32, -6.32, 13.52], [-6.32, -3.16, 14.73], [-4.74, -6.32, 14.76], [-4.74, -4.38, 14.74], [-4.74, -1.95, 14.73], [-6.32, -6.34, 15.97], [-6.33, -3.13, 16.67], [-6.29, -6.31, 18.11], [-4.74, -3.12, 17.87], [-4.74, -1.21, 17.95], [-4.75, -5.08, 17.91], [-6.32, -3.12, 19.13], [-3.16, -6.3, 7.21], [-3.16, -3.14, 8.44], [-1.58, -6.3, 8.36], [-1.58, -4.35, 8.32], [-1.58, -1.94, 8.32], [-3.16, -6.31, 9.61], [-3.16, -3.18, 10.36], [-3.16, -6.32, 11.56], [-1.58, -3.16, 11.56], [-1.58, -1.22, 11.55], [-1.58, -5.11, 11.56], [-3.16, -3.16, 12.78], [-3.16, -6.32, 13.52], [-3.16, -3.17, 14.73], [-7.89, -6.33, 14.75], [-1.58, -4.38, 14.74], [-1.58, -1.95, 14.73], [-3.15, -6.35, 15.94], [-3.16, -3.18, 16.67], [-3.14, -6.31, 18.06], [-1.59, -3.19, 17.9], [-1.64, -1.23, 18.04], [-1.54, -5.12, 18.02], [-3.15, -3.2, 19.2], [-6.32, -12.62, 7.21], [-6.32, -9.46, 8.44], [-4.74, -12.63, 8.36], [-4.74, -10.67, 8.32], [-4.74, -8.26, 8.32], [-6.32, -12.63, 9.61], [-6.32, -9.5, 10.36], [-3.16, -0.0, 11.56], [-4.74, -9.48, 11.56], [-4.74, -7.54, 11.55], [-4.74, -11.43, 11.56], [-6.32, -9.48, 12.78], [-3.16, 0.0, 13.52], [-6.32, -9.49, 14.74], [-1.58, -0.0, 14.75], [-4.73, -10.69, 14.74], [-4.74, -8.27, 14.74], [-3.15, -0.01, 15.96], [-6.31, -9.5, 16.69], [-3.2, -0.01, 18.06], [-4.72, -9.43, 17.91], [-4.74, -7.5, 18.06], [-4.73, -11.42, 18.09], [-6.29, -9.54, 19.19], [-3.16, -12.62, 7.21], [-3.16, -9.46, 8.44], [-7.9, -12.63, 8.36], [-7.9, -10.67, 8.32], [-7.9, -8.26, 8.32], [-3.16, -12.63, 9.61], [-3.16, -9.5, 10.36], [-6.32, -0.0, 11.56], [-7.9, -9.48, 11.56], [-7.9, -7.54, 11.55], [-7.9, -11.43, 11.56], [-3.16, -9.48, 12.78], [0.0, 0.0, 13.52], [-3.16, -9.48, 14.74], [-4.74, -0.0, 14.75], [-7.9, -10.7, 14.74], [-7.89, -8.28, 14.73], [-3.18, -12.62, 15.96], [-3.15, -9.46, 16.69], [-6.33, -0.04, 18.03], [-7.89, -9.56, 17.92], [-7.86, -7.59, 18.15], [-7.93, -11.48, 17.98], [-3.18, -9.46, 19.19], [-5.32, -2.86, 31.19], [-5.54, -0.56, 30.19], [-3.2, -1.27, 29.48], [-6.65, -1.52, 28.27], [-7.85, -12.56, 27.7], [-6.32, -3.77, 26.89], [-4.36, -2.18, 26.35], [-1.43, -2.35, 25.19], [-5.49, -3.12, 24.3], [-3.21, -3.85, 23.46], [-6.54, -4.02, 22.06], [-4.67, -2.35, 21.94], [-2.4, -3.08, 21.05], [-6.53, -1.42, 20.37], [-2.95, -6.02, 31.19], [-3.17, -3.72, 30.19], [-7.15, -4.43, 29.48], [-4.29, -4.68, 28.27], [-2.32, -3.08, 27.7], [-3.96, -6.93, 26.89], [-1.99, -5.34, 26.35], [-5.37, -5.51, 25.2], [-3.11, -6.27, 24.33], [-7.12, -7.04, 23.5], [-4.25, -7.24, 22.29], [-2.17, -5.59, 21.97], [-6.17, -6.22, 20.77], [-3.98, -5.04, 20.25], [-6.89, -9.18, 31.19], [-7.12, -6.88, 30.19], [-4.78, -7.59, 29.48], [-8.23, -7.84, 28.27], [-6.27, -6.24, 27.7], [-7.9, -10.1, 26.89], [-5.94, -8.5, 26.35], [-3.0, -8.69, 25.18], [-7.04, -9.45, 24.28], [-4.77, -10.14, 23.37], [-8.04, -10.42, 22.14], [-6.26, -8.68, 21.71], [-3.74, -9.43, 21.01], [-1.92, -7.57, 20.32], [-4.53, -12.34, 31.19], [-4.75, -10.04, 30.19], [-8.73, -10.75, 29.48], [-5.86, -11.0, 28.27], [-3.9, -9.4, 27.7], [-2.38, -0.61, 26.89], [-3.57, -11.66, 26.35], [-6.94, -11.82, 25.2], [-4.7, -12.56, 24.31], [-5.59, -0.66, 23.53], [-2.61, -0.91, 22.27], [-3.76, -11.92, 21.83], [-7.68, -12.62, 20.83], [-5.66, -11.24, 20.27]], "relaxed_positions_A": [[-6.32, -6.3, 7.21], [-6.32, -3.14, 8.44], [-4.74, -6.3, 8.36], [-4.74, -4.35, 8.32], [-4.74, -1.94, 8.32], [-6.32, -6.31, 9.61], [-6.32, -3.18, 10.36], [-6.32, -6.32, 11.56], [-4.74, -3.16, 11.56], [-4.74, -1.22, 11.55], [-4.74, -5.11, 11.56], [-6.32, -3.16, 12.78], [-6.32, -6.32, 13.52], [-6.32, -3.16, 14.72], [-4.74, -6.33, 14.74], [-4.74, -4.38, 14.72], [-4.74, -1.95, 14.73], [-6.32, -6.34, 15.95], [-6.32, -3.12, 16.66], [-6.29, -6.31, 18.08], [-4.74, -3.12, 17.85], [-4.74, -1.21, 17.93], [-4.75, -5.07, 17.87], [-6.32, -3.14, 19.1], [-3.16, -6.3, 7.21], [-3.16, -3.14, 8.44], [-1.58, -6.3, 8.36], [-1.58, -4.35, 8.32], [-1.58, -1.94, 8.32], [-3.16, -6.31, 9.61], [-3.16, -3.18, 10.36], [-3.16, -6.32, 11.56], [-1.58, -3.16, 11.56], [-1.58, -1.22, 11.55], [-1.58, -5.11, 11.56], [-3.16, -3.16, 12.78], [-3.16, -6.32, 13.52], [-3.16, -3.17, 14.72], [-7.89, -6.33, 14.74], [-1.58, -4.38, 14.73], [-1.58, -1.95, 14.73], [-3.15, -6.36, 15.93], [-3.16, -3.19, 16.66], [-3.14, -6.31, 18.0], [-1.58, -3.19, 17.87], [-1.62, -1.24, 18.0], [-1.54, -5.12, 17.98], [-3.15, -3.22, 19.15], [-6.32, -12.62, 7.21], [-6.32, -9.46, 8.44], [-4.74, -12.63, 8.36], [-4.74, -10.67, 8.32], [-4.74, -8.26, 8.32], [-6.32, -12.63, 9.61], [-6.32, -9.5, 10.36], [-3.16, -0.0, 11.56], [-4.74, -9.48, 11.56], [-4.74, -7.54, 11.55], [-4.74, -11.43, 11.56], [-6.32, -9.48, 12.78], [-3.16, 0.0, 13.52], [-6.32, -9.49, 14.73], [-1.58, -0.0, 14.75], [-4.74, -10.7, 14.73], [-4.74, -8.27, 14.73], [-3.15, -0.03, 15.96], [-6.32, -9.5, 16.67], [-3.19, -0.0, 18.02], [-4.73, -9.43, 17.87], [-4.73, -7.5, 17.99], [-4.72, -11.4, 18.02], [-6.3, -9.52, 19.14], [-3.16, -12.62, 7.21], [-3.16, -9.46, 8.44], [-7.9, -12.63, 8.36], [-7.9, -10.67, 8.32], [-7.9, -8.26, 8.32], [-3.16, -12.63, 9.61], [-3.16, -9.5, 10.36], [-6.32, -0.0, 11.56], [-7.9, -9.48, 11.56], [-7.9, -7.54, 11.55], [-7.9, -11.43, 11.56], [-3.16, -9.48, 12.78], [0.0, 0.0, 13.52], [-3.16, -9.48, 14.73], [-4.74, -0.0, 14.75], [-7.9, -10.69, 14.74], [-7.9, -8.27, 14.72], [-3.18, -12.6, 15.96], [-3.15, -9.45, 16.67], [-6.32, -0.02, 18.0], [-7.89, -9.54, 17.88], [-7.86, -7.58, 18.07], [-7.93, -11.46, 17.93], [-3.18, -9.44, 19.13], [-5.31, -2.84, 31.23], [-5.53, -0.54, 30.23], [-3.2, -1.25, 29.52], [-6.65, -1.5, 28.31], [-7.84, -12.55, 27.74], [-6.32, -3.76, 26.93], [-4.35, -2.16, 26.39], [-1.42, -2.34, 25.23], [-5.49, -3.11, 24.32], [-3.18, -3.81, 23.5], [-6.51, -4.04, 22.05], [-4.65, -2.36, 21.97], [-2.39, -3.13, 21.02], [-6.53, -1.47, 20.37], [-2.94, -6.0, 31.23], [-3.16, -3.7, 30.23], [-7.14, -4.41, 29.52], [-4.28, -4.66, 28.31], [-2.32, -3.07, 27.74], [-3.95, -6.92, 26.93], [-1.98, -5.33, 26.39], [-5.37, -5.5, 25.24], [-3.11, -6.26, 24.35], [-7.11, -6.99, 23.52], [-4.24, -7.22, 22.28], [-2.18, -5.56, 22.01], [-6.17, -6.23, 20.73], [-3.97, -5.06, 20.22], [-6.89, -9.16, 31.23], [-7.11, -6.86, 30.23], [-4.77, -7.58, 29.52], [-8.23, -7.82, 28.31], [-6.27, -6.23, 27.74], [-7.9, -10.08, 26.93], [-5.93, -8.49, 26.39], [-3.0, -8.68, 25.22], [-7.03, -9.44, 24.3], [-4.73, -10.13, 23.4], [-8.05, -10.4, 22.13], [-6.24, -8.68, 21.82], [-3.78, -9.43, 20.98], [-1.93, -7.57, 20.31], [-4.52, -12.32, 31.23], [-4.74, -10.02, 30.23], [-8.72, -10.74, 29.52], [-5.86, -10.99, 28.31], [-3.9, -9.39, 27.74], [-2.37, -0.6, 26.93], [-3.56, -11.65, 26.39], [-6.94, -11.82, 25.24], [-4.69, -12.55, 24.31], [-5.56, -0.64, 23.51], [-2.59, -0.91, 22.21], [-3.78, -11.9, 21.83], [-7.71, -12.62, 20.84], [-5.72, -11.18, 20.28]], "largest_force_eV_per_A": 0.064}, "run_times": ["structure search with the learned potential PET-MAD and D3 (152 atoms): 781 s on 16 vCPUs (AMD EPYC).", "r²SCAN+rVV10 relaxation of a slab in our DFT code, 7 runs (56 to 152 atoms): 94 to 822 s each on 16 vCPUs (AMD EPYC, Intel Xeon).", "r²SCAN+rVV10 single point of a slab in our DFT code, 3 runs (152 atoms): 254 to 289 s each on 60 vCPUs (Intel Xeon).", "r²SCAN+rVV10 single point of a slab in our DFT code, 4 runs (56 to 96 atoms): 55 to 96 s each on 16 vCPUs (AMD EPYC)."]}